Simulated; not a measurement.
{"formula": "Ti2Nb2Co", "space_group": "I4/mmm", "property": "optical response and colour of a metal", "method": {"name": "r²SCAN", "program": "dft", "known_error": "In our tests on 21 metals, its reflectance near 633 nm missed the measured one by 4 percentage points in the median, but by 19 to 28 in copper, TiN and AuAl₂, and in an earlier test by 38 in VN."}, "notes": ["The spectrum is that of independent particles, without local fields or spin–orbit coupling. The free electrons' damping isn't calculated, but taken as 0.1 eV. The transitions between bands are smeared by 0.1 eV, and their lifetimes, which would smooth peaks and dips, are left out.", "A reflectance is a flat surface's at normal incidence, and the colour is that of its mirror reflection in daylight. They and ε are means over polarisations. The film is free-standing and has that mean ε, and the sunlight is AM1.5G. The sphere is far smaller than the wavelength, and a value for a range is a mean over photon energy.", "These are the figures of the magnetic order that is given, and can change much with that order. The plasma energy and colour can be far off if the moments are false.", "The lowest plasmon is taken as the first energy at which ε₁ rises through zero with an ε₂ under 2, or under 5 if that zero is sharp. The strongest peak of energy loss can lie far higher. Over 8 eV ε₁ often grazes zero, so the plasmon can be many eV wide, and another zero could have counted. Its energy hasn't been tested against measurement.", "The remaining notes are on the crystal's structure and ground state.", "r²SCAN puts the magnetic metals Cr, Fe and Co too low in energy beside many of their compounds, so one that has been made can seem unstable, most of all where that element is among its competing phases.", "r²SCAN can give a metal moments that are too large, or that the real one lacks, and can choose the wrong order."], "values": {"unscreened_plasma_energy_of_free_electrons_eV": 4.42, "least_unscreened_plasma_energy_over_polarisations_eV": 2.41, "polarisation_of_plasmon_and_onset": "across c", "lowest_plasmon_eV": 12.56, "interband_onset_eV": null, "reflectance_percent": {"450 nm": 57, "550 nm": 60, "633 nm": 65, "650 nm": 66}, "permittivity_at_633_nm": {"ε1": -9.0, "ε2": 28}, "interband_ε2": {"0.5 eV": 105, "0.75 eV": 68, "1 eV": 45, "1.25 eV": 44, "1.5 eV": 35, "2 eV": 26, "3 eV": 18, "5 eV": 11}, "plasmonic_quality_−ε1/ε2_at_633_nm": 0.32, "colour_CIELAB": {"L*": 82, "a*": 3, "b*": 3, "C*": 4}, "sunlight_absorbed_by_an_opaque_piece_percent": 35, "daylight_through_a_10_nm_film_percent": 18, "width_of_hyperbolic_range_eV": 0.0, "absorption_of_a_small_sphere_in_water_um2_per_um3": {"400 to 700 nm": 12, "700 to 1350 nm": 3.6}, "mean_interband_ε2_from_800_to_2500_nm": 55}, "structure": {"cell": {"a": 3.156, "c": 15.981}, "sites": [["Ti", "4e", 0, 0, 0.4094], ["Nb", "4e", 0, 0, 0.1984], ["Co", "2a", 0, 0, 0]], "relaxed_in": "r²SCAN", "starting_structure": "a calculated one from the Alexandria database"}, "ground_state": {"method": "r²SCAN", "program": "dft", "energy_above_hull_meV_per_atom": 62, "magnetic_order": "antiferromagnetic"}, "notes_on_the_results": {"notes": ["The free electrons' plasma energy is 4.42 eV (5.1 across c and 2.4 along c). The plasmon is given for light polarised across c, where the crystal conducts best. With the transitions between bands, the lowest plasmon lies at 12.56 eV, where that polarisation's ε₁ rises through zero and ε₂, with the free electrons' part, is 1.8.", "For light polarised across c, the ε₂ of the transitions between bands is already over 1 at 0.3 eV, the lowest energy that is looked at, so no onset is given. A clear window, in which it stays under 1 just above the plasmon, is looked for only where the plasmon lies under 5 eV.", "The absorption of a small sphere of it in water has no strong, clear peak between 0.5 and 5 eV, but rises to 47 μm² per μm³ by 5 eV. The sphere's plasmon needs ε₁ near −3.5 and a small ε₂.", "From 2.91 eV to 3.22 eV, ε₁ is negative for one polarisation and positive for another, and that is the widest of several such stretches. But to count as hyperbolic it has to be larger in size than ε₂ in both, and no such range is 0.05 eV wide. Within that stretch it comes nearest at 3.12 eV, where ε is −3.0 + 18i across c and 1.1 + 20i along c."]}, "run_times": {"this_property": ["r²SCAN single point with independent-particle optics (10 atoms, 576 k-points, 288-point k-mesh for the optics, 169 bands, k·p interpolation between the k-points, spin-polarised): 1.9 min on 16 vCPUs (Intel Xeon)."]}}